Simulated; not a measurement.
{"formula": "Ba2TeS", "space_group": "P6_3/mmc", "property": "effective masses", "method": {"name": "r²SCAN+rVV10 without spin–orbit coupling or phonons, as the bare bands' conductivity masses, averaged over each edge's carriers at 300 K", "program": "The DFT code and BoltzTraP2 26.3.1", "known_error": "In our tests against HSE06 with spin–orbit coupling, r²SCAN's mean masses were 8% off for the electrons of 12 semiconductors and 13% off for the holes of nine, which were mostly too light."}, "notes": ["A carrier's mass is the harmonic mean over directions.", "The distance to the next band is the least at one k-point, among the states within 0.1 eV of the edge.", "Spin–orbit coupling on its heavy atoms can change the masses markedly.", "Spin–orbit coupling splits a degenerate valence top, and can make the holes' density-of-states mass lighter.", "The remaining notes are on the crystal's structure and ground state.", "The gap in r²SCAN+rVV10 is typically 20 to 30% too narrow, by our tests.", "With spin–orbit coupling a gap in r²SCAN+rVV10 is usually too narrow, so it needn't be nearer the real one than the gap without."], "caution": "The crystal's structure or ground state is in some doubt; see the notes after the results.", "values": {"electron_mass_mₑ": 0.53, "electron_masses_by_direction_mₑ": {"in the ab plane": 0.49, "along c": 0.62}, "electron_density_of_states_mass_mₑ": 1.2, "effective_density_of_conduction_states_at_300_K_per_cm3": 3.4e+19, "conduction_bottom_at": "M", "distance_to_the_next_conduction_band_eV": 0.34, "hole_mass_mₑ": 0.99, "hole_masses_by_direction_mₑ": {"in the ab plane": 0.9, "along c": 1.2}, "hole_density_of_states_mass_mₑ": 1.5, "effective_density_of_valence_states_at_300_K_per_cm3": 4.6e+19, "valence_top_at": "Γ", "distance_to_the_next_valence_band_eV": 0.0}, "structure": {"cell": {"a": 4.691, "c": 15.849}, "sites": [["Ba", "4f", "1/3", "2/3", 0.6123], ["Te", "2c", "1/3", "2/3", 0.25], ["S", "2a", 0, 0, 0]], "relaxed_in": "r²SCAN+rVV10", "starting_structure": "a calculated one from the Alexandria database"}, "ground_state": {"method": "r²SCAN+rVV10", "program": "dft", "energy_above_hull_meV_per_atom": 61, "magnetic_order": "none"}, "notes_on_the_results": {"notes": ["Two bands meet at the valence top, to within 5 meV.", "The remaining notes are on the crystal's structure and ground state.", "Another structure of this formula, one from Alexandria in space group R-3m, lies 30 meV per atom below the crystal."]}, "run_times": {"this_property": ["r²SCAN+rVV10 single point with band energies (8 atoms, 50 k-points, bands at 24 k-points): 26 s on 4 vCPUs (Intel Xeon).", "r²SCAN+rVV10 single point with band energies, 5 runs (8 atoms, 50 k-points): from 6 s (bands at 92 k-points) to 13 s (bands at 320 k-points) on 16 vCPUs, summing to 48 s.", "BoltzTraP2, band interpolation and Boltzmann transport (8 atoms, 7 bands, 372 irreducible k-points): 16 s on 4 vCPUs (AMD EPYC).", "Together these used 16 vCPU-minutes."]}}